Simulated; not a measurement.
{"formula": "ScAl7N8", "space_group": "Cm", "property": "lattice thermal conductivity", "of": {"temperature_K": 300}, "method": {"name": "the phonons' Boltzmann equation with three-phonon, four-phonon and isotope scattering, and wave-like tunnelling between branches, on forces from r²SCAN", "program": "The DFT code, phono3py 4.13 and FourPhonon 1.3, with our own scripts for the force constants", "known_error": "In our test of r²SCAN near 300 K on 44 crystals that are bonded in three dimensions, it lay typically 13% above single crystals' measured values and 50% above polycrystals', and one in ten was off by a factor of 2."}, "notes": ["The conductivity is the ordered model's. Scattering by disorder is left out, so the disordered alloy's may be several times lower, above all where it mixes unlike masses.", "The conductivity is a mean over directions, for the perfect lattice as it is at 0 K, whether or not that survives to this temperature.", "The force constants were fitted to the forces in 142 randomly displaced supercells, with Born charges found by perturbation theory with r²SCAN.", "The strongest bonds set the cubic forces' share, which says little of a loosely held atom.", "The carriers' medians are weighted by the heat that each mode carries, and that of the free path needn't be the product of the other two. These medians follow whichever modes still carry the heat, so more scattering can raise them.", "Branches are counted from the lowest at each wavevector.", "The phonons' mesh has 490 wavevectors, and a listed mode's share of the heat is that of all its equivalent wavevectors together. The modes nearest Γ also stand for the longer waves that the mesh misses, so their shares, and those of the lowest frequencies, depend on the mesh.", "The grains' walls are taken to scatter every phonon.", "This cell is nearly made up of copies of a smaller one, whose branches it folds together, so tunnelling's share isn't settled. In our test, on structures that a learned potential relaxed and with its forces, practically pure MgO, Si and AlN in cells of 16 to 64 atoms got 11 to 25% less conductivity than in their own cells, and up to 22% of it counted as tunnelling, against under 1%.", "Wavevectors q are in the reciprocal axes of the conventional cell.", "The remaining notes are on the crystal's structure and ground state.", "The gap in r²SCAN is typically 20 to 30% too narrow, by our tests."], "structure": {"cell": {"a": 10.037, "b": 6.321, "c": 7.426, "beta": 132.42}, "sites": [["Sc", "2a", 0, 0, 0], ["Al", "2a", 0.0914, 0, 0.6677], ["Al", "2a", 0.5068, 0, 0.0055], ["Al", "2a", 0.5827, 0, 0.6645], ["Al", "4b", 0.2544, 0.253, 0.5017], ["Al", "4b", 0.3413, 0.2476, 0.1728], ["N", "2a", 0.2063, 0, 1.0004], ["N", "2a", 0.2828, 0, 0.6683], ["N", "2a", 0.7004, 0, 0.0034], ["N", "2a", 0.762, 0, 0.6476], ["N", "4b", 0.0329, 0.2643, 0.1804], ["N", "4b", 0.4455, 0.2523, 0.5033]], "relaxed_in": "r²SCAN", "starting_structure": "an ordered model of a disordered alloy, made by putting other elements into a structure from the Materials Project or the Crystallography Open Database and relaxing it with the learned potential PET-OMat"}, "values": {"conductivity_W_per_m_K": 100, "conductivity_by_axis_W_per_m_K": {"a": 98, "b": 100, "c": 100}, "principal_conductivities_W_per_m_K": [98, 100, 100], "isotopically_pure_conductivity_W_per_m_K": 100, "conductivity_in_100_nm_grains_W_per_m_K": 38, "lattice_thermal_diffusivity_mm2_per_s": 43, "isochoric_heat_capacity_MJ_per_m3_K": 2.37, "heat_carriers": {"median_free_path_nm": 270, "median_speed_km_per_s": 5.5, "median_lifetime_ps": 40, "percent_of_heat_capacity_that_carries_half_the_heat": 1.4}, "frequency_below_which_heat_is_carried_cm-1": {"50%": 129, "90%": 346}, "percent_of_heat_by_frequency_cm-1": {"0 to 50": 7, "50 to 100": 27, "100 to 150": 24, "150 to 200": 13, "200 to 250": 8, "250 to 300": 7, "300 to 350": 5, "350 to 400": 3, "400 to 450": 2, "over 450": 4}, "percent_of_heat_by_branch": {"1": 23, "2": 25, "3": 24, "4": 3, "5": 2, "6": 1, "7 to 48": 21}, "modes_that_carry_the_most_heat": [{"branch": 3, "at": "q = (0, 1/7, 0)", "equivalent_wavevectors": 2, "frequency_cm-1": 77, "speed_km_per_s": 10, "lifetime_ps": 150, "percent_of_heat": 2.6}, {"branch": 3, "at": "q = (1/5, 1/7, −1/7)", "equivalent_wavevectors": 4, "frequency_cm-1": 104, "speed_km_per_s": 10.0, "lifetime_ps": 87, "percent_of_heat": 2.5}, {"branch": 3, "at": "q = (0, 0, 1/7)", "equivalent_wavevectors": 2, "frequency_cm-1": 91, "speed_km_per_s": 10, "lifetime_ps": 120, "percent_of_heat": 2.3}, {"branch": 3, "at": "q = (1/5, 1/7, 0)", "equivalent_wavevectors": 4, "frequency_cm-1": 120, "speed_km_per_s": 10, "lifetime_ps": 68, "percent_of_heat": 2.1}, {"branch": 3, "at": "q = (1/5, 0, 0)", "equivalent_wavevectors": 2, "frequency_cm-1": 89, "speed_km_per_s": 9.9, "lifetime_ps": 110, "percent_of_heat": 2.0}, {"branch": 3, "at": "q = (0, 1/7, 1/7)", "equivalent_wavevectors": 4, "frequency_cm-1": 117, "speed_km_per_s": 9.8, "lifetime_ps": 64, "percent_of_heat": 1.9}, {"branch": 3, "at": "q = (1/5, 0, −1/7)", "equivalent_wavevectors": 2, "frequency_cm-1": 72, "speed_km_per_s": 9.9, "lifetime_ps": 110, "percent_of_heat": 1.7}, {"branch": 1, "at": "q = (0, 1/7, 0)", "equivalent_wavevectors": 2, "frequency_cm-1": 43, "speed_km_per_s": 5.7, "lifetime_ps": 250, "percent_of_heat": 1.5}], "heat_capacity_weighted_anharmonic_linewidth_percent_of_frequency": 0.25, "cubic_forces_at_classical_thermal_displacements_percent_of_harmonic": 12, "four_phonon_percent_of_heat_carrying_phonons_scattering": 2, "tunnelling_percent_of_conductivity": null}, "ground_state": {"method": "r²SCAN", "program": "dft", "energy_above_hull_meV_per_atom": 84, "magnetic_order": "none"}, "notes_on_the_results": {"notes": ["The direction of the lowest principal value lies 3° from a.", "The conductivity would be 2% higher without four-phonon scattering, and 3% lower in the relaxation-time approximation.", "Our own correction for the longest sound waves, which phono3py's mesh samples poorly, gives 13% of the conductivity.", "A separate calculation of its harmonic spectrum, by frozen waves, found no imaginary mode at its own wavevectors."]}, "run_times": {"this_property": ["Drawing of randomly displaced supercells: 3 s on 4 vCPUs (Intel Xeon).", "r²SCAN single point, 146 runs: from 5 s (48 atoms, 4 k-points) to 53 s (80 atoms, 2×2×2 k-mesh) on 4 vCPUs, summing to 40 min.", "r²SCAN DFPT permittivity and Born charges with their ground state (16 atoms, 63 k-points, 63-point k-mesh for the density and further k-points of its own for the field's response): 28 s on 4 vCPUs (Intel Xeon 6975P-C).", "phono3py and FourPhonon, phonon Boltzmann transport with three-phonon scattering and randomly sampled four-phonon processes, after a fit of force constants to given forces (16 atoms, 490 three-phonon q-points): 11 min on 16 vCPUs (AMD EPYC).", "Together these used 5.6 vCPU-hours."]}}